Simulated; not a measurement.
{"formula": "NaAg2InCl6", "space_group": "R3", "property": "refractive index and optical absorption", "method": {"name": "r²SCAN+rVV10 by independent particles, moved to HSE06's gap, without excitons, local fields, phonons or spin–orbit coupling", "program": "dft", "known_error": "In our tests on 54 crystals with direct gaps over 1.2 eV, it missed the refractive index measured below the gap by 3% on average, while Abbe numbers were about a quarter too high, and absorption near the edge was often only half the measured."}, "notes": ["The onsets share the error of HSE06's gap. In our tests on 80 compounds of Cu or Ag, HSE06 missed the measured gap by 0.35 eV on average, and was usually too narrow.", "The remaining notes are on the crystal's structure and ground state.", "r²SCAN+rVV10 puts Cu's and Ag's filled d levels too high, so such a compound's gap is typically 1 to 2 eV too narrow, and can close."], "caution": "Some of these results are doubtful; see the notes after them.", "values": {"refractive_index_at_long_wavelengths": 1.85, "electronic_permittivity": 3.41, "refractive_index_at_589_nm": 1.88, "refractive_index_at_589_nm_by_polarisation": {"across c": 1.89, "along c": 1.86}, "birefringence_at_long_wavelengths": 0.026, "birefringence_at_589_nm": 0.029, "abbe_number": 31, "onset_of_direct_absorption_at_1_per_μm_eV": 4.11, "onset_above_band_gap_eV": 0.64, "onset_of_direct_absorption_at_10_per_μm_eV": 4.83, "direct_absorption_at_589_nm_per_μm": 0, "efficiency_of_an_ideal_solar_cell_0.5_μm_thick_by_direct_absorption_percent": 0.1}, "structure": {"cell": {"a": 6.771, "c": 17.877}, "sites": [["Na", "3a", 0, 0, 0], ["Ag", "3a", 0, 0, 0.2018], ["Ag", "3a", 0, 0, 0.7145], ["In", "3a", 0, 0, 0.5075], ["Cl", "9b", 0.0059, 0.7057, 0.5935], ["Cl", "9b", 0.0359, 0.3412, 0.097]], "relaxed_in": "r²SCAN+rVV10", "starting_structure": "a calculated one from the Alexandria database"}, "ground_state": {"method": "r²SCAN+rVV10", "program": "dft", "energy_above_hull_meV_per_atom": 12, "magnetic_order": "none"}, "notes_on_the_results": {"notes": ["Every transition is moved up by 0.99 eV, which makes the least direct gap 3.47 eV, as in HSE06. That is also its band gap.", "The transition across r²SCAN+rVV10's least direct gap, at Γ, is forbidden or nearly so: its Kane energy 2|p|²/m is under 0.01 eV. The first transition at that point whose mean Kane energy is 1 eV or more lies 1.05 eV higher.", "Direct absorption that is under 1 per μm, but can still matter in a thick piece, begins at the least direct gap of 3.47 eV.", "Some polarisation reaches 1 per μm at 4.08 eV, and at 4.20 eV all of them do, a spread of 0.12 eV. By axis, it is first reached at 4.08 eV across c and 4.20 eV along c.", "Up to 10 eV, the mean ε₂, smoothed by 0.1 eV, has peaks of 0.87 at 4.9 eV, 2.0 at 6.6 eV and 4.9 at 8.5 eV.", "Spin–orbit coupling, which is left out, narrows the band gap by 0.06 eV, and may move the onsets by as much."]}, "run_times": {"this_property": ["HSE06 single point with band energies (10 atoms, 50 k-points, bands at 2 k-points): 14 s on 16 vCPUs (AMD EPYC).", "r²SCAN+rVV10 single point with independent-particle optics (10 atoms, 4×4×4 k-mesh, 96 bands, k·p interpolation between the k-points): 45 s on 4 vCPUs (Intel Xeon).", "r²SCAN+rVV10 single point with independent-particle optics (10 atoms, 4×4×4 k-mesh, 1 k-point for the optics, 18 empty bands): 47 s on 4 vCPUs (Intel Xeon).", "Together these used 9.9 vCPU-minutes."]}}